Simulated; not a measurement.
{"material": "amorphous SiO₂/largely crystalline HfO₂ with an oxide layer of 50% Eu and 50% Nb", "family": "dipole layers between amorphous silica and largely crystalline hafnia", "design": {"dopant": "Eu", "codopant": "Nb", "share": 50}, "added_cations_1e14_per_cm2": {"Eu": 3.63, "Nb": 3.63}, "method": "Learned potentials made this structure. NEP89 quenched the two films, and PET-MAD relaxed them, and then, with every mass set to 25 u, melted the middle of the stack at 5000 K, held it at 3200 K for 4.5 ps, cooled it to 1400 K in 9 ps and then to 100 K, and relaxed it. r²SCAN in VASP at 420 eV (PAW, Γ point, dipole correction) then relaxed it for up to 12 steps, towards 0.12 eV/Å. Atoms tagged 0 stayed where the potentials put them, and those tagged 2 moved as one body. A threshold shift is the vacuum step of a blank, which is the same stack with a layer of HfO₂, less this stack's. The learned potential is poor for open 4f shells, so it melted Y in place of Eu, and only the DFT relaxation tells the two apart. There Eu is trivalent, with its 4f electrons held in the core, so their levels are left out of the gap. Our DFT code has no PAW file of Eu, Gd or Yb with 4f in the core, so VASP calculated these cells. The undoped ones are our DFT code's.", "check_against_measurements": "This method missed its check: for six elements, differences between mean shifts were 0.32 V off, where 0.25 was allowed and predicting no change gives 0.44. That supports a large change's direction, and not its size. The other quantities are unchecked. No measured shift was compared for Eu. No measured shift was compared for Nb.", "limits": "There is no silicon channel, gate metal or fixed charge, and the layer was put at the interface by hand. The potentials have no explicit long-range electrostatics. PET-MAD's energies favour large dipoles more than r²SCAN's do, so it probably exaggerates differences between layers. The slab's free faces can set its gap. The melt's height is fixed by an assumed volume for each oxide, which the added thickness mostly repeats.", "note": "This is one small glass. Its step scatters from glass to glass by 0.6 to 1.2 V, depending on the layer, so only the mean of many is a prediction. A state's shares are of its weight inside VASP's PAW spheres, and another division would give other shares.", "zero_of_the_shifts": "The blank only adds HfO₂ to HfO₂, which should shift nothing, yet its vacuum step lies 0.26 ± 0.05 V from that of the stack with no layer, for an unknown cause. So the zero of these shifts is unsure by about that much, and those from the blank were mostly more negative than the measured ones. This layer's mean shift is negative from the blank and positive from the stack with no layer, so the calculation doesn't show which way it moves a threshold.", "threshold_shift_of_all_cells_V": {"mean": -0.213, "standard_error": 0.067, "cells": 127, "mean_from_the_stack_with_no_layer": 0.052}, "r2SCAN": {"vacuum_step_hafnia_less_silica_eV": -1.828, "slab_gap_eV": 2.541, "highest_filled_state_shares": {"Si": 0.0, "O": 0.9, "Hf": 0.05, "Eu": 0.02, "Nb": 0.02}, "lowest_empty_state_shares": {"Si": 0.01, "O": 0.19, "Hf": 0.04, "Eu": 0.04, "Nb": 0.73}, "threshold_shift_V": 0.045, "largest_force_left_eV_per_angstrom": 0.206, "dopants": {"Eu": {"effective_coordination_number": 5.19, "oxygen_bond_angstrom": 2.3, "share_of_its_oxygens_on_Si": 0.26, "share_of_its_oxygens_on_Hf": 0.47}, "Nb": {"effective_coordination_number": 4.91, "oxygen_bond_angstrom": 1.953, "share_of_its_oxygens_on_Si": 0.25, "share_of_its_oxygens_on_Hf": 0.55}}, "Si_O_Si_bridges": 43, "oxygens_on_one_Si": 10, "O_O_bonds": 0}, "structure_from_the_learned_potentials": {"cell_angstrom": [10.5, 10.5, 30.0], "elements": "Si Si Si O O Si O Si O O O O O Si O Si O Si O O O Si O O Si O O O O O Si Si Si O Si Si O Si O O O O Si O Si O O O O O Si Si O O O Si Si O O O Si O O Si O O O O O O O O O O Hf O Hf Hf Hf O O Hf O O O O O O Hf Hf O Hf Hf O O Hf Hf O O Hf Hf Hf O O O Hf O Hf O Hf Hf O O O O O Hf O O Hf O O O O O O O O O O Hf O O O O O Hf O O Hf O O O Hf O O O Eu O Eu O O Eu Nb O O O O O O Nb O O O Eu O Nb Nb", "tags": "011111111000010101011101111100100011001111100111110000000001000010010111211122221121122112212122121221212111221211121122111121211211222121222221111111111111111111111111", "positions_angstrom": [[6.223, 4.49, 6.765], [6.081, 4.497, 9.862], [8.288, 2.559, 10.955], [9.937, 2.673, 15.884], [9.804, 8.436, 13.864], [1.07, 5.528, 11.15], [0.927, 4.907, 9.658], [3.286, 9.015, 12.746], [0.819, 7.249, 16.672], [4.187, 0.811, 6.115], [7.568, 8.087, 6.216], [6.368, 3.982, 8.293], [7.666, 4.291, 6.017], [4.406, 6.33, 13.985], [9.73, 7.758, 7.698], [4.432, 1.316, 12.213], [4.166, 2.169, 8.309], [7.19, 1.998, 13.648], [9.373, 4.705, 7.952], [10.438, 5.19, 12.208], [3.946, 10.48, 12.996], [0.376, 9.454, 13.218], [4.89, 8.663, 6.57], [3.138, 6.161, 14.957], [6.707, 10.323, 15.962], [8.133, 7.154, 11.061], [6.55, 9.149, 10.679], [5.893, 1.707, 12.749], [3.679, 10.112, 8.408], [10.27, 10.38, 7.425], [7.239, 10.28, 9.684], [9.988, 9.17, 8.439], [6.169, 7.696, 7.025], [6.127, 0.39, 8.59], [6.846, 7.536, 10.196], [3.844, 4.184, 11.862], [9.416, 6.224, 5.668], [9.2, 7.764, 6.163], [9.598, 3.089, 10.153], [2.51, 5.04, 11.671], [4.259, 7.773, 13.205], [0.329, 9.528, 11.592], [1.34, 8.676, 10.613], [8.571, 9.499, 9.116], [10.389, 3.931, 8.964], [6.015, 6.084, 10.216], [7.794, 1.118, 10.413], [7.203, 3.753, 10.771], [1.037, 7.131, 10.909], [7.286, 0.771, 14.734], [9.216, 4.729, 6.321], [3.746, 9.859, 6.788], [6.428, 7.874, 8.649], [5.076, 3.48, 6.16], [2.205, 9.547, 6.248], [0.645, 10.102, 6.092], [0.906, 2.618, 6.422], [0.977, 9.071, 9.059], [0.717, 1.18, 5.62], [4.651, 3.992, 10.471], [3.995, 2.358, 6.689], [5.842, 6.102, 6.727], [2.51, 2.918, 6.296], [4.596, 0.791, 9.071], [4.46, 0.942, 10.647], [0.59, 2.769, 8.042], [10.373, 3.712, 5.746], [2.859, 8.934, 11.159], [10.183, 8.895, 5.397], [1.604, 4.676, 17.297], [3.536, 2.667, 12.41], [4.658, 5.067, 12.984], [9.718, 4.756, 22.781], [6.332, 6.237, 19.057], [4.543, 5.141, 19.218], [9.778, 3.664, 18.879], [0.97, 0.621, 23.074], [6.218, 8.529, 24.171], [2.714, 3.283, 24.173], [6.218, 10.003, 22.782], [8.029, 3.288, 20.67], [9.79, 2.218, 20.428], [6.218, 2.031, 22.588], [0.942, 0.742, 20.881], [0.818, 8.67, 20.489], [4.466, 1.986, 24.546], [0.968, 1.991, 24.546], [5.889, 3.686, 19.472], [6.278, 1.992, 20.518], [9.718, 3.285, 24.174], [2.72, 10.006, 22.788], [7.953, 4.763, 19.329], [6.215, 3.282, 24.173], [5.305, 0.234, 16.616], [0.968, 7.239, 24.547], [9.721, 8.534, 24.175], [4.522, 9.942, 18.349], [2.718, 2.033, 22.588], [2.718, 6.406, 18.964], [4.468, 0.619, 23.073], [4.466, 5.868, 23.067], [9.69, 7.453, 20.373], [6.221, 7.28, 22.584], [4.447, 1.223, 21.041], [7.964, 1.986, 24.545], [0.718, 10.157, 18.865], [2.567, 9.35, 18.883], [2.598, 1.918, 20.322], [7.969, 7.236, 24.54], [0.967, 5.873, 23.071], [6.185, 7.616, 20.507], [0.964, 4.433, 24.6], [9.414, 0.819, 18.965], [3.8, 1.288, 18.648], [0.995, 3.329, 20.767], [4.467, 4.428, 24.594], [1.042, 4.788, 19.385], [0.969, 6.164, 20.907], [9.724, 2.035, 22.59], [2.719, 8.532, 24.173], [3.043, 3.763, 19.379], [4.109, 8.157, 17.114], [8.014, 6.109, 20.931], [7.984, 0.797, 20.934], [7.966, 4.429, 24.596], [4.492, 6.182, 20.935], [9.72, 10.006, 22.786], [7.919, 8.703, 20.546], [9.535, 8.777, 18.665], [6.217, 4.753, 22.781], [2.656, 7.818, 20.446], [1.368, 1.612, 18.569], [4.47, 7.234, 24.54], [2.717, 7.283, 22.586], [9.729, 7.285, 22.587], [2.101, 1.682, 15.508], [7.967, 5.868, 23.069], [4.519, 8.742, 20.342], [2.715, 4.756, 22.785], [7.968, 0.618, 23.073], [4.47, 9.676, 24.598], [7.967, 9.678, 24.599], [0.97, 9.682, 24.603], [2.627, 6.655, 16.818], [4.896, 3.218, 16.274], [6.298, 0.534, 19.113], [9.742, 6.023, 18.922], [9.455, 8.164, 16.175], [4.832, 5.647, 17.218], [9.022, 6.53, 12.937], [8.407, 2.298, 12.594], [7.541, 4.296, 17.227], [9.873, 4.768, 16.556], [7.976, 10.077, 19.084], [0.049, 0.418, 13.848], [1.899, 8.973, 13.615], [9.184, 6.067, 15.065], [7.957, 10.22, 17.041], [7.8, 6.924, 17.061], [0.324, 10.173, 16.753], [6.059, 7.391, 16.954], [6.552, 8.715, 15.572], [6.318, 8.678, 18.458], [5.782, 6.164, 14.97], [2.937, 2.66, 17.214], [7.021, 3.403, 14.498], [6.197, 4.36, 15.902], [0.386, 1.148, 15.564]]}, "structure_after_r2SCAN": {"cell_angstrom": [10.5, 10.5, 30.0], "elements": "Si Si Si O O Si O Si O O O O O Si O Si O Si O O O Si O O Si O O O O O Si Si Si O Si Si O Si O O O O Si O Si O O O O O Si Si O O O Si Si O O O Si O O Si O O O O O O O O O O Hf O Hf Hf Hf O O Hf O O O O O O Hf Hf O Hf Hf O O Hf Hf O O Hf Hf Hf O O O Hf O Hf O Hf Hf O O O O O Hf O O Hf O O O O O O O O O O Hf O O O O O Hf O O Hf O O O Hf O O O Eu O Eu O O Eu Nb O O O O O O Nb O O O Eu O Nb Nb", "tags": "011111111000010101011101111100100011001111100111110000000001000010010111211122221121122112212122121221212111221211121122111121211211222121222221111111111111111111111111", "positions_angstrom": [[6.223, 4.49, 6.765], [6.123, 4.515, 9.851], [8.333, 2.563, 10.886], [10.073, 3.027, 15.618], [9.862, 8.798, 13.828], [1.116, 5.558, 11.121], [0.905, 4.974, 9.625], [3.348, 9.157, 12.653], [0.762, 7.546, 16.421], [4.187, 0.811, 6.115], [7.568, 8.087, 6.216], [6.368, 3.982, 8.293], [7.666, 4.291, 6.017], [4.412, 6.512, 13.879], [9.73, 7.758, 7.698], [4.462, 1.46, 12.184], [4.166, 2.169, 8.309], [7.252, 2.235, 13.523], [9.373, 4.705, 7.952], [10.546, 5.138, 12.212], [4.011, 10.608, 12.956], [0.486, 9.718, 13.146], [4.89, 8.663, 6.57], [3.115, 6.4, 14.819], [6.735, 10.653, 15.823], [8.218, 7.186, 10.892], [6.553, 9.148, 10.682], [5.9, 1.957, 12.698], [3.679, 10.112, 8.408], [10.27, 10.38, 7.425], [7.242, 10.28, 9.675], [9.988, 9.17, 8.439], [6.169, 7.696, 7.025], [6.127, 0.39, 8.59], [6.853, 7.548, 10.169], [3.886, 4.274, 11.846], [9.416, 6.224, 5.668], [9.2, 7.764, 6.163], [9.665, 3.064, 10.137], [2.614, 5.19, 11.551], [4.325, 7.916, 13.054], [0.381, 9.662, 11.526], [1.353, 8.725, 10.601], [8.571, 9.499, 9.116], [10.389, 3.931, 8.964], [6.034, 6.098, 10.232], [7.8, 1.122, 10.39], [7.279, 3.778, 10.707], [0.956, 7.203, 11.029], [7.349, 1.032, 14.599], [9.216, 4.729, 6.321], [3.746, 9.859, 6.788], [6.428, 7.874, 8.649], [5.076, 3.48, 6.16], [2.205, 9.547, 6.248], [0.645, 10.102, 6.092], [0.906, 2.618, 6.422], [0.977, 9.071, 9.059], [0.717, 1.18, 5.62], [4.719, 3.993, 10.492], [3.995, 2.358, 6.689], [5.842, 6.102, 6.727], [2.51, 2.918, 6.296], [4.596, 0.791, 9.071], [4.489, 1.012, 10.64], [0.59, 2.769, 8.042], [10.373, 3.712, 5.746], [2.886, 8.998, 11.085], [10.183, 8.895, 5.397], [1.665, 5.141, 17.146], [3.514, 2.775, 12.397], [4.676, 5.17, 12.986], [9.703, 5.393, 22.549], [6.239, 6.748, 18.864], [4.492, 5.647, 19.082], [9.815, 4.202, 18.644], [0.954, 1.258, 22.842], [6.203, 9.166, 23.939], [2.699, 3.92, 23.941], [6.203, 10.64, 22.549], [8.032, 3.868, 20.386], [9.787, 2.791, 20.194], [6.202, 2.668, 22.356], [0.932, 1.326, 20.679], [0.822, 9.237, 20.285], [4.451, 2.623, 24.314], [0.953, 2.628, 24.314], [5.83, 4.216, 19.304], [6.258, 2.554, 20.293], [9.702, 3.922, 23.941], [2.704, 10.643, 22.555], [7.98, 5.344, 19.074], [6.2, 3.918, 23.94], [5.301, 0.556, 16.403], [0.953, 7.876, 24.314], [9.706, 9.17, 23.943], [4.517, 10.417, 18.165], [2.703, 2.67, 22.356], [2.681, 6.912, 18.773], [4.452, 1.256, 22.84], [4.45, 6.504, 22.834], [9.692, 8.017, 20.189], [6.206, 7.916, 22.352], [4.442, 1.803, 20.828], [7.948, 2.623, 24.312], [0.734, 10.678, 18.664], [2.563, 9.84, 18.643], [2.592, 2.453, 20.096], [7.954, 7.873, 24.308], [0.952, 6.509, 22.838], [6.174, 8.172, 20.282], [0.949, 5.07, 24.367], [9.462, 1.345, 18.775], [3.825, 1.769, 18.446], [0.968, 3.888, 20.556], [4.451, 5.064, 24.362], [1.039, 5.337, 19.207], [0.976, 6.752, 20.709], [9.709, 2.672, 22.357], [2.703, 9.168, 23.941], [3.026, 4.274, 19.245], [4.117, 8.514, 16.951], [7.963, 6.708, 20.693], [7.978, 1.402, 20.713], [7.951, 5.066, 24.363], [4.458, 6.79, 20.738], [9.705, 10.643, 22.554], [7.906, 9.265, 20.396], [9.534, 9.267, 18.499], [6.202, 5.39, 22.549], [2.645, 8.361, 20.22], [1.418, 2.098, 18.358], [4.454, 7.871, 24.308], [2.701, 7.92, 22.354], [9.713, 7.922, 22.355], [2.317, 2.013, 15.36], [7.951, 6.505, 22.836], [4.505, 9.298, 20.113], [2.699, 5.392, 22.552], [7.952, 1.254, 22.841], [4.455, 10.313, 24.366], [7.951, 10.315, 24.366], [0.955, 10.318, 24.371], [2.59, 7.033, 16.627], [5.089, 3.506, 15.925], [6.262, 1.053, 18.921], [9.753, 6.548, 18.797], [9.334, 8.548, 16.061], [4.732, 5.942, 17.084], [9.3, 6.818, 12.741], [8.495, 2.341, 12.5], [7.6, 4.582, 17.107], [9.942, 5.116, 16.317], [7.976, 10.623, 18.923], [0.302, 0.749, 13.637], [1.973, 9.125, 13.542], [8.983, 6.367, 14.864], [7.972, 10.699, 16.906], [7.774, 7.133, 16.997], [0.375, 10.553, 16.596], [6.008, 7.71, 16.844], [6.698, 9.033, 15.486], [6.328, 9.15, 18.292], [5.783, 6.496, 14.854], [3.094, 3.231, 16.975], [7.234, 3.705, 14.273], [6.387, 4.697, 15.647], [0.572, 1.504, 15.367]]}, "run_times": ["melt and quench of 2 cells with the learned potential PET-MAD, 64 runs (168 atoms): 2,501 to 6,194 s each on 4 vCPUs (AMD EPYC, Intel Xeon).", "r²SCAN relaxation in VASP, 128 runs (168 atoms): 1,434 to 18,487 s each on 16 vCPUs (AMD EPYC, Intel Xeon).", "HSE06 single point in VASP, 4 runs (168 atoms): 1,682 to 2,807 s each on 16 vCPUs (AMD EPYC, Intel Xeon)."]}